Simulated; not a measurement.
{"formula": "Ag4Cu6F19", "space_group": "I23", "property": "magnetic ground state among collinear orders", "method": {"name": "r²SCAN", "program": "dft", "known_error": "On insulators without a U in our tests, it told rightly whether a magnet has a net moment or is an antiferromagnet in 124 of 135, missed measured ordered moments by 0.4 μB on average, and gave an order to 9 of 22 that really have none. Its competing phases and elements may have used any of our builds. Put on one zero, their energies agreed within 0.13 meV per atom in nine of ten, but about one magnetic run in fifty ended in another state."}, "notes": ["The moments are spins alone, and a site's is that within a sphere whose radius is about 0.4 of its atom's shortest bond.", "A label such as F2 counts that element's sites, in the structure's order."], "caution": "Some of these results are doubtful; see the notes after them.", "values": {"magnetic_order": "antiferromagnetic", "kind_of_order_is_decided_in_this_method": true, "net_moment_μB_per_formula_unit": 0.0, "site_moments_μB": {"Cu": [0.96, -0.96], "F2": [0.14, -0.14], "F3": [0.03, -0.03]}, "list_of_orders": [{"order": "the ground state's order (spins opposed in none of the Cu–Cu pairs at 3.04 Å and all at 3.40 Å)", "energy_meV_per_magnetic_atom": -2.8}, {"order": "spins opposed in none of the Cu–Cu pairs at 3.04 Å and 2/3 at 3.40 Å", "energy_meV_per_magnetic_atom": -0.6}, {"order": "parallel spins", "energy_meV_per_magnetic_atom": 0}, {"order": "spins opposed in none of the Cu–Cu pairs at 3.04 Å and 1/3 at 3.40 Å", "energy_meV_per_magnetic_atom": 2.6}, {"order": "spins opposed in all of the Cu–Cu pairs at 3.04 Å and half at 3.40 Å", "energy_meV_per_magnetic_atom": 40}]}, "structure": {"cell": {"a": 9.133}, "sites": [["Ag", "8c", 0.1464, 0.1464, 0.1464], ["Cu", "12e", 0.1673, 0.5, 0], ["F", "2a", 0, 0, 0], ["F", "12d", 0.3597, 0, 0], ["F", "24f", 0.0042, 0.2948, 0.3267]], "relaxed_in": "r²SCAN", "starting_structure": "a calculated one from the Alexandria database"}, "ground_state": {"method": "r²SCAN", "program": "dft", "energy_above_hull_meV_per_atom": 42}, "notes_on_the_results": {"notes": ["By their coarse meshes of k-points, the list's energies can be several meV off.", "Spins are parallel out to 3.05 Å, and opposed in all of the Cu–Cu pairs at 3.40 Å.", "This is the lowest state found from 14 collinear starts. The list's distances and energies, per Cu, are from rougher runs with fewer k-points, on the structure relaxed from parallel spins. With the two compared states relaxed and with the full k-points, this state lies 5.2 meV per Cu below parallel spins. The list leaves out further states, from +13.8 up.", "Without a U, the gap in r²SCAN of a compound with moments on an open d shell can be several times too narrow."]}}